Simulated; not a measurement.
{"formula": "AgB2PO6", "space_group": "C2/c", "property": "Bader charges", "method": {"name": "r²SCAN+rVV10, with Bader's analysis of the density", "program": "our DFT code", "known_error": "In our tests on over 100 crystals, our DFT code's and VASP's mean charges of an element differed by 0.01 e in the median, and by about 0.3 e at most, in perchlorates, where our DFT code's match a calculation with all the electrons."}, "notes": ["Sites are numbered by element in the order of the structure's list, and are given only where an element's atoms differ by 0.05 e or more.", "A Bader charge is not an oxidation state: in a salt it's usually smaller, and in an alloy it also counts how the atoms share the space.", "Our own script averages the atoms' charges, and gives any maximum of the density on a bond between two like atoms of a non-metal or metalloid to those atoms.", "The remaining notes are on the crystal's structure and ground state.", "r²SCAN+rVV10 puts Cu's and Ag's filled d levels too high, so such a compound's gap is typically 0.8 to 1.5 eV too narrow, and can close."], "values": {"mean_charges_e": {"Ag": 0.7, "B": 2.46, "P": 3.86, "O": -1.58}, "charges_of_unlike_sites_e": {"O1": -1.62, "O2": -1.49, "O3": -1.63}, "mean_basin_volumes_Å3": {"Ag": 17.6, "B": 1.4, "P": 2.8, "O": 14.7}}, "structure": {"cell": {"a": 9.995, "b": 10.351, "c": 4.627, "beta": 111.7}, "sites": [["Ag", "4e", 0, 0.0742, 0.25], ["B", "8f", 0.191, 0.4533, 0.0667], ["P", "4e", 0, 0.7258, 0.25], ["O", "8f", 0.0792, 0.3698, 0.032], ["O", "8f", 0.1097, 0.199, 0.6701], ["O", "8f", 0.2416, 0.4727, 0.8293]], "relaxed_in": "r²SCAN+rVV10", "starting_structure": "a calculated one from the Alexandria database"}, "ground_state": {"method": "r²SCAN+rVV10", "program": "our DFT code", "energy_above_hull_meV_per_atom": 105, "magnetic_order": "none"}, "run_times": {"this_property": ["Our DFT code, r²SCAN+rVV10 single point with Bader charges (20 atoms, 192 k-points): 15 s on 16 vCPUs (AMD EPYC)."]}}